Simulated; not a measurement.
{"material": "amorphous Hf₀.₉Y₀.₁O₁.₉₅ on Ge", "family": "amorphous insulators on silicon, germanium and other cubic channels", "design": {"channel": "Ge", "host": "Hf", "guest": "Y", "share": 0.1, "nitrogen": 0}, "what": "one periodic stack of amorphous Hf₀.₉Y₀.₁O₁.₉₅ and Ge(001), with two interfaces", "formula": "Hf37Y4Ge88O96", "method": "A stack is periodic, with two abrupt interfaces on Ge(001), and has no native oxide, interlayer, hydrogen or fixed charge. The insulator has just enough extra anions to take the electrons of the faces' cut bonds. The insulator was melted and quenched between the faces by the learned potential PET-MAD, with every mass set to 25 u, under restraints that keep the channel whole, its back bonds free of anions, the anions apart and the film unpolarised. Then r²SCAN relaxed it for up to about eight steps at one k-point, with the channel's inner planes held, and lined up the two sides by the potentials at their atoms. The insulator's edges are medians over 6 cells of the glass alone, which PET-MAD quenched and r²SCAN relaxed. They are from PBE0 with 1/ε∞ of exact exchange, in one snapshot of PET-MAD's zero-point and 300 K vibrations. The channel's edges are HSE06's at r²SCAN's lattice, with the valence edge raised as spin–orbit coupling raises r²SCAN's. The code is our DFT code, but for the channel's lattice and spin–orbit shift and the glass's ε∞, which are VASP's.", "check_against_measurements": {"summary": "This method failed its check, against internal photoemission from one group on 12 channels and photoemission from seven groups on silicon. Between channels, a change in the insulator's conduction edge over the channel's valence edge was 0.68 eV off (root mean square), where 0.5 was allowed and predicting no change gives 0.70. A change of insulator was 0.69 eV off for electrons, against 0.64, and 0.87 for holes, against 0.92. Without silica, both were about twice as far off as predicting no change. Against internal photoemission, the conduction edges of insulators other than silica lay 0.5 eV too low on silicon, on average, and 0.5 eV too high on germanium. Barriers for holes were 0.7 eV too high on average, and Al₂O₃'s and HfO₂'s on silicon 0.9 to 2.3 eV too high. Nine of the alloy channels weren't compared, SiGe among them. The channel's gap, which the barrier for electrons subtracts, is unchecked, as are the density, the permittivity and the bonds.", "properties": {}}, "caveats": ["The potential feels no long-range field, and it sets where the ions near the interface end up, and so the interface's dipole. Melting eight pairs again in r²SCAN moved their mean barriers by up to 0.7 eV, and the standard errors leave that out.", "A stack has a gap if r²SCAN gives it over 0.3 eV at its one k-point. The others are averaged in, and the mean is unsound if they are the majority.", "By our own rule, a cell is partly crystallised if its cations' strongest Bragg peak is over half a perfect crystal's. Glassy ones have 0.15 to 0.4 of it, and some lie between.", "The hybrid's gaps of these glasses can miss those of real films by about 2 eV either way. Silica's is 9.9 eV against a measured 8.9 (Afanas'ev and Stesmans, 2000)."], "against_photoemission": "This very pair wasn't compared. In the check's HfO₂ on Ge, the insulator's conduction edge over the channel's valence edge is 0.52 eV above one group's measured value, and the barrier for holes is within 0.1 eV of what follows from that group's gap of the insulator. This design may miss by another amount.", "this_stack": {"electron_barrier_ev": 2.979, "hole_barrier_ev": 2.57, "r2scan_gap_at_one_k_point_ev": 0.57}, "mean_of_all_stacks": {"electron_barrier_ev": 2.631, "hole_barrier_ev": 2.916, "percent_with_a_gap": 80.0}, "partly_crystallised": false, "strongest_bragg_peak_of_the_cations": 0.253, "mean_atom_of_the_channel_faces": {"bonds_to_insulator_anions": 1.938, "bonds_to_insulator_cations": 0.0, "bonds_along_the_face": 0.0, "share_with_under_four_bonds": 0.062}, "largest_force_left_ev_angstrom": 0.066, "quench_ps": 13.8, "structure_from_learned_potential": {"lattice_angstrom": [[11.361, 0.0, 0.0], [0.0, 11.361, 0.0], [0.0, 0.0, 31.078]], "sites_fractional": [["Ge", 0.9733, 0.9993, 0.463], ["Ge", 0.2512, 0.2836, 0.4548], ["Ge", 0.9943, 0.4953, 0.4637], ["Ge", 0.251, 0.7705, 0.4537], ["Ge", 0.4623, 0.9838, 0.4591], ["Ge", 0.7622, 0.2936, 0.4541], ["Ge", 0.4769, 0.484, 0.4522], ["Ge", 0.787, 0.7623, 0.4628], ["Ge", 0.1124, 0.3848, 0.4084], ["Ge", 0.366, 0.1321, 0.4131], ["Ge", 0.1138, 0.8904, 0.4126], ["Ge", 0.3687, 0.6311, 0.4105], ["Ge", 0.62, 0.3833, 0.4056], ["Ge", 0.8653, 0.133, 0.4143], ["Ge", 0.6251, 0.8723, 0.4201], ["Ge", 0.8844, 0.6248, 0.4116], ["Ge", 0.9963, 0.2464, 0.3662], ["Ge", 0.248, 0.004, 0.3665], ["Ge", 0.0019, 0.7545, 0.3662], ["Ge", 0.2486, 0.5018, 0.3652], ["Ge", 0.4978, 0.2465, 0.3656], ["Ge", 0.745, 0.9985, 0.3695], ["Ge", 0.5039, 0.7533, 0.3682], ["Ge", 0.7525, 0.5072, 0.3648], ["Ge", 0.125, 0.125, 0.3199], ["Ge", 0.375, 0.375, 0.3199], ["Ge", 0.125, 0.625, 0.3199], ["Ge", 0.375, 0.875, 0.3199], ["Ge", 0.625, 0.125, 0.3199], ["Ge", 0.875, 0.375, 0.3199], ["Ge", 0.625, 0.625, 0.3199], ["Ge", 0.875, 0.875, 0.3199], ["Ge", 0.0, 0.0, 0.2742], ["Ge", 0.25, 0.25, 0.2742], ["Ge", 0.0, 0.5, 0.2742], ["Ge", 0.25, 0.75, 0.2742], ["Ge", 0.5, 0.0, 0.2742], ["Ge", 0.75, 0.25, 0.2742], ["Ge", 0.5, 0.5, 0.2742], ["Ge", 0.75, 0.75, 0.2742], ["Ge", 0.125, 0.375, 0.2285], ["Ge", 0.375, 0.125, 0.2285], ["Ge", 0.125, 0.875, 0.2285], ["Ge", 0.375, 0.625, 0.2285], ["Ge", 0.625, 0.375, 0.2285], ["Ge", 0.875, 0.125, 0.2285], ["Ge", 0.625, 0.875, 0.2285], ["Ge", 0.875, 0.625, 0.2285], ["Ge", 0.0, 0.25, 0.1828], ["Ge", 0.25, 0.0, 0.1828], ["Ge", 0.0, 0.75, 0.1828], ["Ge", 0.25, 0.5, 0.1828], ["Ge", 0.5, 0.25, 0.1828], ["Ge", 0.75, 0.0, 0.1828], ["Ge", 0.5, 0.75, 0.1828], ["Ge", 0.75, 0.5, 0.1828], ["Ge", 0.125, 0.125, 0.1371], ["Ge", 0.375, 0.375, 0.1371], ["Ge", 0.125, 0.625, 0.1371], ["Ge", 0.375, 0.875, 0.1371], ["Ge", 0.625, 0.125, 0.1371], ["Ge", 0.875, 0.375, 0.1371], ["Ge", 0.625, 0.625, 0.1371], ["Ge", 0.875, 0.875, 0.1371], ["Ge", 0.0026, 0.9979, 0.0902], ["Ge", 0.2592, 0.2416, 0.0947], ["Ge", 0.0071, 0.4943, 0.09], ["Ge", 0.258, 0.746, 0.0878], ["Ge", 0.508, 0.9918, 0.0883], ["Ge", 0.7574, 0.2428, 0.0897], ["Ge", 0.502, 0.5028, 0.0898], ["Ge", 0.7564, 0.7432, 0.0909], ["Ge", 0.1434, 0.3651, 0.0494], ["Ge", 0.3777, 0.122, 0.047], ["Ge", 0.138, 0.8822, 0.045], ["Ge", 0.3842, 0.6222, 0.0377], ["Ge", 0.6366, 0.3771, 0.0481], ["Ge", 0.8791, 0.1155, 0.0407], ["Ge", 0.6401, 0.8641, 0.0415], ["Ge", 0.8843, 0.6203, 0.0444], ["Ge", 0.032, 0.2322, 0.0045], ["Ge", 0.2382, 0.0282, 0.9967], ["Ge", 0.0055, 0.7598, 0.0039], ["Ge", 0.2866, 0.4546, 0.9985], ["Ge", 0.5006, 0.2591, 0.0077], ["Ge", 0.7898, 0.9568, 0.9918], ["Ge", 0.5416, 0.7224, 0.9916], ["Ge", 0.7463, 0.5061, 0.9974], ["O", 0.7335, 0.976, 0.938], ["O", 0.5694, 0.2704, 0.8861], ["O", 0.6503, 0.2537, 0.5874], ["O", 0.3141, 0.9801, 0.9517], ["O", 0.9142, 0.9357, 0.6642], ["O", 0.0135, 0.0615, 0.5124], ["O", 0.6083, 0.9002, 0.7697], ["Hf", 0.5993, 0.383, 0.542], ["O", 0.3092, 0.8597, 0.8636], ["O", 0.1704, 0.0403, 0.8725], ["O", 0.5855, 0.1256, 0.6879], ["Hf", 0.1367, 0.5984, 0.914], ["Hf", 0.8128, 0.3195, 0.6088], ["O", 0.7056, 0.3621, 0.6624], ["O", 0.8827, 0.5398, 0.736], ["O", 0.3566, 0.3929, 0.4676], ["Hf", 0.6436, 0.7313, 0.7944], ["O", 0.4405, 0.3141, 0.5464], ["O", 0.5859, 0.1741, 0.9729], ["Hf", 0.6512, 0.2697, 0.8261], ["O", 0.9437, 0.7118, 0.6831], ["Hf", 0.7532, 0.7537, 0.6753], ["Hf", 0.6048, 0.1124, 0.6227], ["O", 0.3657, 0.1344, 0.8335], ["O", 0.3978, 0.384, 0.6512], ["O", 0.0625, 0.0847, 0.7238], ["Hf", 0.4003, 0.2165, 0.7807], ["O", 0.7798, 0.6892, 0.5125], ["Hf", 0.9127, 0.3581, 0.9102], ["Y", 0.1408, 0.4806, 0.7988], ["O", 0.3458, 0.8222, 0.5708], ["O", 0.6583, 0.5553, 0.7737], ["O", 0.5015, 0.3655, 0.8124], ["O", 0.5535, 0.5115, 0.4995], ["O", 0.641, 0.6215, 0.6787], ["O", 0.7915, 0.7181, 0.6135], ["Hf", 0.5637, 0.4734, 0.6621], ["Y", 0.2937, 0.7036, 0.7393], ["Hf", 0.9002, 0.7497, 0.853], ["Hf", 0.098, 0.1724, 0.5511], ["Hf", 0.6447, 0.8526, 0.8964], ["O", 0.7717, 0.7233, 0.9066], ["O", 0.2331, 0.0654, 0.5694], ["O", 0.0065, 0.4997, 0.8923], ["O", 0.876, 0.8846, 0.478], ["Hf", 0.9808, 0.7064, 0.7488], ["O", 0.3755, 0.87, 0.7172], ["Hf", 0.6967, 0.5562, 0.8946], ["Hf", 0.2352, 0.1271, 0.6344], ["O", 0.7809, 0.4585, 0.9432], ["Hf", 0.6489, 0.1391, 0.9156], ["O", 0.6364, 0.6021, 0.9741], ["O", 0.9177, 0.2852, 0.7061], ["O", 0.5359, 0.0065, 0.8927], ["O", 0.2548, 0.2251, 0.6855], ["O", 0.0764, 0.7361, 0.8751], ["Hf", 0.2244, 0.9891, 0.7302], ["Y", 0.8096, 0.9629, 0.7779], ["Hf", 0.8294, 0.4883, 0.7965], ["O", 0.9056, 0.8579, 0.9778], ["O", 0.8034, 0.0991, 0.7272], ["O", 0.114, 0.3644, 0.7342], ["O", 0.5761, 0.9774, 0.5873], ["O", 0.9553, 0.9296, 0.8731], ["O", 0.1839, 0.7201, 0.5011], ["Hf", 0.0568, 0.8391, 0.6594], ["O", 0.9677, 0.6141, 0.8084], ["Hf", 0.1297, 0.8908, 0.8429], ["O", 0.7951, 0.7707, 0.7476], ["O", 0.7955, 0.1542, 0.6364], ["O", 0.5801, 0.1767, 0.7739], ["Hf", 0.3771, 0.7038, 0.8475], ["O", 0.7321, 0.1153, 0.8487], ["Hf", 0.5251, 0.9675, 0.7199], ["O", 0.5336, 0.5299, 0.8865], ["O", 0.2057, 0.9228, 0.7875], ["Hf", 0.8353, 0.6174, 0.5663], ["Hf", 0.3545, 0.0306, 0.8917], ["Hf", 0.0758, 0.4396, 0.5969], ["O", 0.2059, 0.3008, 0.593], ["O", 0.973, 0.304, 0.5711], ["O", 0.2409, 0.3896, 0.8533], ["O", 0.1159, 0.587, 0.7358], ["O", 0.2278, 0.4645, 0.9469], ["O", 0.7628, 0.6265, 0.8362], ["Hf", 0.2168, 0.711, 0.5631], ["Hf", 0.6981, 0.2472, 0.7188], ["O", 0.7514, 0.3291, 0.7754], ["O", 0.4678, 0.0435, 0.5105], ["O", 0.8207, 0.1973, 0.9174], ["O", 0.3616, 0.8683, 0.4725], ["O", 0.7575, 0.4583, 0.5696], ["O", 0.9801, 0.3344, 0.9673], ["Hf", 0.1935, 0.2195, 0.8583], ["O", 0.3766, 0.0835, 0.7393], ["O", 0.938, 0.1054, 0.8061], ["O", 0.5566, 0.3776, 0.7204], ["O", 0.145, 0.4675, 0.6578], ["O", 0.8775, 0.3886, 0.4704], ["O", 0.2439, 0.5374, 0.5766], ["O", 0.9278, 0.4429, 0.6363], ["O", 0.1969, 0.9712, 0.6629], ["O", 0.7524, 0.8541, 0.8359], ["O", 0.5351, 0.7907, 0.9414], ["Hf", 0.9944, 0.4539, 0.6983], ["O", 0.416, 0.108, 0.6183], ["O", 0.5282, 0.4829, 0.5971], ["O", 0.305, 0.608, 0.8919], ["O", 0.7701, 0.4068, 0.859], ["O", 0.1276, 0.1293, 0.9782], ["O", 0.1756, 0.2071, 0.7933], ["O", 0.3906, 0.5498, 0.7109], ["O", 0.973, 0.3744, 0.8004], ["Hf", 0.408, 0.9865, 0.5664], ["O", 0.1265, 0.815, 0.7194], ["Hf", 0.9062, 0.0964, 0.869], ["Hf", 0.3597, 0.4047, 0.5889], ["Hf", 0.0168, 0.2247, 0.7648], ["O", 0.053, 0.1359, 0.6251], ["O", 0.9775, 0.8375, 0.7982], ["O", 0.1798, 0.25, 0.5031], ["Hf", 0.2723, 0.3943, 0.6987], ["Y", 0.3938, 0.3965, 0.8992], ["O", 0.4668, 0.6704, 0.7846], ["O", 0.3154, 0.2052, 0.9067], ["O", 0.5518, 0.7601, 0.8522], ["O", 0.0881, 0.6774, 0.9671], ["O", 0.4123, 0.3653, 0.9776], ["O", 0.68, 0.273, 0.5002], ["O", 0.3316, 0.38, 0.7614], ["O", 0.0201, 0.2358, 0.8784], ["Hf", 0.4933, 0.4902, 0.7643], ["O", 0.0049, 0.5754, 0.5648], ["Hf", 0.9344, 0.1061, 0.6744], ["O", 0.6374, 0.8854, 0.68], ["O", 0.1053, 0.774, 0.6042], ["O", 0.2504, 0.6508, 0.8058]]}, "structure_after_r2scan": {"lattice_angstrom": [[11.361, 0.0, 0.0], [0.0, 11.361, 0.0], [0.0, 0.0, 31.078]], "sites_fractional": [["Ge", 0.9734, 0.9956, 0.463], ["Ge", 0.2474, 0.2824, 0.456], ["Ge", 0.9898, 0.4811, 0.4736], ["Ge", 0.2488, 0.7647, 0.4545], ["Ge", 0.459, 0.9796, 0.4609], ["Ge", 0.755, 0.2848, 0.4553], ["Ge", 0.4771, 0.4804, 0.4528], ["Ge", 0.7906, 0.7565, 0.4632], ["Ge", 0.1066, 0.3894, 0.4086], ["Ge", 0.3651, 0.1301, 0.4129], ["Ge", 0.1138, 0.8863, 0.413], ["Ge", 0.3676, 0.627, 0.4111], ["Ge", 0.6204, 0.3817, 0.4059], ["Ge", 0.8652, 0.1301, 0.4145], ["Ge", 0.6254, 0.8706, 0.4194], ["Ge", 0.8925, 0.6138, 0.4124], ["Ge", 0.9968, 0.247, 0.3668], ["Ge", 0.2466, 0.0016, 0.3667], ["Ge", 0.9993, 0.7516, 0.3665], ["Ge", 0.2472, 0.4986, 0.3654], ["Ge", 0.4973, 0.2467, 0.3658], ["Ge", 0.7456, 0.9974, 0.3691], ["Ge", 0.5018, 0.751, 0.3685], ["Ge", 0.7536, 0.5064, 0.3655], ["Ge", 0.125, 0.125, 0.3199], ["Ge", 0.375, 0.375, 0.3199], ["Ge", 0.125, 0.625, 0.3199], ["Ge", 0.375, 0.875, 0.3199], ["Ge", 0.625, 0.125, 0.3199], ["Ge", 0.875, 0.375, 0.3199], ["Ge", 0.625, 0.625, 0.3199], ["Ge", 0.875, 0.875, 0.3199], ["Ge", 0.0, 0.0, 0.2742], ["Ge", 0.25, 0.25, 0.2742], ["Ge", 0.0, 0.5, 0.2742], ["Ge", 0.25, 0.75, 0.2742], ["Ge", 0.5, 0.0, 0.2742], ["Ge", 0.75, 0.25, 0.2742], ["Ge", 0.5, 0.5, 0.2742], ["Ge", 0.75, 0.75, 0.2742], ["Ge", 0.125, 0.375, 0.2285], ["Ge", 0.375, 0.125, 0.2285], ["Ge", 0.125, 0.875, 0.2285], ["Ge", 0.375, 0.625, 0.2285], ["Ge", 0.625, 0.375, 0.2285], ["Ge", 0.875, 0.125, 0.2285], ["Ge", 0.625, 0.875, 0.2285], ["Ge", 0.875, 0.625, 0.2285], ["Ge", 0.0, 0.25, 0.1828], ["Ge", 0.25, 0.0, 0.1828], ["Ge", 0.0, 0.75, 0.1828], ["Ge", 0.25, 0.5, 0.1828], ["Ge", 0.5, 0.25, 0.1828], ["Ge", 0.75, 0.0, 0.1828], ["Ge", 0.5, 0.75, 0.1828], ["Ge", 0.75, 0.5, 0.1828], ["Ge", 0.125, 0.125, 0.1371], ["Ge", 0.375, 0.375, 0.1371], ["Ge", 0.125, 0.625, 0.1371], ["Ge", 0.375, 0.875, 0.1371], ["Ge", 0.625, 0.125, 0.1371], ["Ge", 0.875, 0.375, 0.1371], ["Ge", 0.625, 0.625, 0.1371], ["Ge", 0.875, 0.875, 0.1371], ["Ge", 0.9998, 0.9999, 0.0909], ["Ge", 0.2555, 0.244, 0.0956], ["Ge", 0.0039, 0.4962, 0.0909], ["Ge", 0.2556, 0.7476, 0.0888], ["Ge", 0.5048, 0.994, 0.089], ["Ge", 0.7548, 0.2444, 0.0905], ["Ge", 0.5, 0.5053, 0.0901], ["Ge", 0.7527, 0.7449, 0.0911], ["Ge", 0.1369, 0.3656, 0.0504], ["Ge", 0.3709, 0.1226, 0.0478], ["Ge", 0.1324, 0.8815, 0.0462], ["Ge", 0.3779, 0.623, 0.0376], ["Ge", 0.6324, 0.3778, 0.0486], ["Ge", 0.8746, 0.1177, 0.0413], ["Ge", 0.634, 0.8655, 0.0417], ["Ge", 0.8776, 0.6191, 0.0449], ["Ge", 0.0262, 0.2341, 0.0052], ["Ge", 0.2294, 0.0287, 0.9988], ["Ge", 0.9974, 0.7599, 0.0063], ["Ge", 0.2784, 0.4539, 0.0001], ["Ge", 0.4925, 0.2617, 0.01], ["Ge", 0.7857, 0.9579, 0.9941], ["Ge", 0.5354, 0.7228, 0.9926], ["Ge", 0.7387, 0.5073, 0.9979], ["O", 0.7304, 0.9788, 0.9402], ["O", 0.5621, 0.2767, 0.891], ["O", 0.6406, 0.2432, 0.5883], ["O", 0.3049, 0.974, 0.9548], ["O", 0.9079, 0.9324, 0.6674], ["O", 0.0124, 0.06, 0.5122], ["O", 0.5969, 0.8954, 0.7707], ["Hf", 0.5886, 0.3725, 0.5436], ["O", 0.3058, 0.8486, 0.8692], ["O", 0.1681, 0.0309, 0.8735], ["O", 0.5723, 0.1162, 0.6903], ["Hf", 0.1289, 0.5934, 0.9174], ["Hf", 0.8055, 0.3076, 0.6089], ["O", 0.6959, 0.3455, 0.6643], ["O", 0.8738, 0.5337, 0.7383], ["O", 0.355, 0.3894, 0.4664], ["Hf", 0.6317, 0.7288, 0.7967], ["O", 0.4268, 0.3125, 0.5483], ["O", 0.5782, 0.1737, 0.9763], ["Hf", 0.639, 0.2696, 0.829], ["O", 0.9344, 0.7058, 0.6847], ["Hf", 0.743, 0.7441, 0.6774], ["Hf", 0.5988, 0.1034, 0.6252], ["O", 0.3611, 0.1291, 0.8381], ["O", 0.3866, 0.3956, 0.655], ["O", 0.0524, 0.0775, 0.7281], ["Hf", 0.3873, 0.2072, 0.7838], ["O", 0.7768, 0.685, 0.5129], ["Hf", 0.905, 0.3555, 0.9104], ["Y", 0.1196, 0.4828, 0.807], ["O", 0.3381, 0.8194, 0.5722], ["O", 0.6465, 0.552, 0.7762], ["O", 0.4887, 0.3619, 0.8166], ["O", 0.5506, 0.5041, 0.5009], ["O", 0.6335, 0.6106, 0.6805], ["O", 0.7801, 0.7086, 0.6155], ["Hf", 0.5611, 0.4617, 0.6632], ["Y", 0.2782, 0.7044, 0.7496], ["Hf", 0.8923, 0.7496, 0.855], ["Hf", 0.0936, 0.1712, 0.5521], ["Hf", 0.6405, 0.8567, 0.8979], ["O", 0.7634, 0.7229, 0.9087], ["O", 0.2259, 0.065, 0.5717], ["O", 0.0092, 0.489, 0.8903], ["O", 0.8795, 0.8779, 0.4779], ["Hf", 0.9705, 0.7016, 0.7506], ["O", 0.3632, 0.8611, 0.7184], ["Hf", 0.6831, 0.5597, 0.8958], ["Hf", 0.2273, 0.1263, 0.6374], ["O", 0.7759, 0.4625, 0.9437], ["Hf", 0.6408, 0.1419, 0.9188], ["O", 0.6259, 0.5997, 0.9746], ["O", 0.9134, 0.2755, 0.71], ["O", 0.5298, 0.0076, 0.8971], ["O", 0.2489, 0.2267, 0.6874], ["O", 0.0666, 0.7293, 0.8776], ["Hf", 0.2132, 0.9796, 0.7329], ["Y", 0.8022, 0.956, 0.7776], ["Hf", 0.8148, 0.4857, 0.7985], ["O", 0.9008, 0.86, 0.9799], ["O", 0.7894, 0.094, 0.7285], ["O", 0.1045, 0.3629, 0.7395], ["O", 0.5666, 0.9703, 0.5893], ["O", 0.9514, 0.926, 0.875], ["O", 0.1816, 0.7152, 0.502], ["Hf", 0.0475, 0.834, 0.6613], ["O", 0.9527, 0.6106, 0.8113], ["Hf", 0.1295, 0.8789, 0.8458], ["O", 0.7836, 0.7648, 0.7491], ["O", 0.7897, 0.1434, 0.6365], ["O", 0.5686, 0.1757, 0.7764], ["Hf", 0.3798, 0.6887, 0.8561], ["O", 0.7188, 0.1177, 0.8528], ["Hf", 0.5118, 0.9565, 0.7208], ["O", 0.517, 0.5429, 0.8832], ["O", 0.2067, 0.8973, 0.7894], ["Hf", 0.8224, 0.6103, 0.5678], ["Hf", 0.3487, 0.0211, 0.8947], ["Hf", 0.0658, 0.4349, 0.6008], ["O", 0.1982, 0.2999, 0.5958], ["O", 0.9667, 0.2988, 0.5719], ["O", 0.234, 0.3813, 0.8564], ["O", 0.1087, 0.588, 0.7441], ["O", 0.2078, 0.4527, 0.9508], ["O", 0.7503, 0.6278, 0.8384], ["Hf", 0.2088, 0.7098, 0.5648], ["Hf", 0.6798, 0.2384, 0.7231], ["O", 0.7382, 0.3258, 0.7782], ["O", 0.4581, 0.0391, 0.5122], ["O", 0.8127, 0.1983, 0.9198], ["O", 0.362, 0.861, 0.4714], ["O", 0.7491, 0.4488, 0.5709], ["O", 0.972, 0.3353, 0.9679], ["Hf", 0.1868, 0.2117, 0.8627], ["O", 0.3648, 0.0735, 0.7428], ["O", 0.9232, 0.101, 0.8084], ["O", 0.5464, 0.3781, 0.7226], ["O", 0.13, 0.4655, 0.6622], ["O", 0.8711, 0.3776, 0.4723], ["O", 0.2346, 0.5376, 0.5803], ["O", 0.9172, 0.4252, 0.6395], ["O", 0.1872, 0.9699, 0.666], ["O", 0.7464, 0.8572, 0.8378], ["O", 0.5287, 0.7889, 0.9421], ["Hf", 0.9816, 0.4419, 0.7015], ["O", 0.4088, 0.104, 0.6209], ["O", 0.5228, 0.4736, 0.5982], ["O", 0.2992, 0.6047, 0.9025], ["O", 0.7568, 0.409, 0.8613], ["O", 0.1184, 0.1274, 0.9795], ["O", 0.1691, 0.1963, 0.7972], ["O", 0.3668, 0.5493, 0.7201], ["O", 0.9573, 0.3678, 0.8038], ["Hf", 0.3996, 0.9838, 0.5689], ["O", 0.1139, 0.8113, 0.7213], ["Hf", 0.8945, 0.0907, 0.871], ["Hf", 0.3513, 0.4056, 0.592], ["Hf", 0.0116, 0.2199, 0.7689], ["O", 0.0454, 0.1366, 0.6286], ["O", 0.9698, 0.8325, 0.7997], ["O", 0.1746, 0.2522, 0.5042], ["Hf", 0.2609, 0.3966, 0.7034], ["Y", 0.3861, 0.3898, 0.9007], ["O", 0.4575, 0.6655, 0.7903], ["O", 0.3075, 0.1983, 0.9107], ["O", 0.5462, 0.7674, 0.8545], ["O", 0.0771, 0.6755, 0.9693], ["O", 0.4058, 0.3683, 0.9793], ["O", 0.6697, 0.2635, 0.5007], ["O", 0.3253, 0.366, 0.7637], ["O", 0.0114, 0.2265, 0.8807], ["Hf", 0.4789, 0.486, 0.7679], ["O", 0.9911, 0.5699, 0.5698], ["Hf", 0.927, 0.1032, 0.677], ["O", 0.6257, 0.8746, 0.6813], ["O", 0.0972, 0.7753, 0.605], ["O", 0.2457, 0.6387, 0.8167]]}, "definitions": "The barrier for holes is the channel's valence edge less the insulator's, and that for electrons is the insulator's conduction edge less the channel's. By our own rule, the glass's valence edge passes over one filled level for every 20 anions, which in oxides usually puts it 0.2 to 0.7 eV under the highest, and with nitrogen can put it further. Its conduction edge passes over up to as many empty levels that are spread over fewer than ten atoms.", "run_times": ["r²SCAN and HSE06 on the channel's crystal in our DFT code (8 atoms): 44 s on 16 vCPUs (Intel Xeon).", "melt, quench and vibrations of the glass with PET-MAD, 6 runs (106 atoms): 2,317 to 2,906 s each on 4 vCPUs (AMD EPYC).", "r²SCAN relaxation of the glass in our DFT code, 6 runs (106 atoms): 122 to 735 s each on 16 vCPUs (AMD EPYC, Intel Xeon).", "levels of the glass in our DFT code, once with HSE06 and twice with dielectric-dependent PBE0, 6 runs (106 atoms): 489 to 1,132 s each on 16 vCPUs (AMD EPYC, Intel Xeon).", "melt and quench of the insulator on the channel with PET-MAD, 10 runs (225 atoms): 771 to 1,167 s each on 16 vCPUs (AMD EPYC, Intel Xeon).", "r²SCAN relaxation of the stack in our DFT code, 10 runs (225 atoms): 442 to 1,958 s each on 16 vCPUs (AMD EPYC, Intel Xeon)."]}